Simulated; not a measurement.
{"formula": "AuTe2F", "space_group": "Cm", "property": "surface energy and work function", "of": {"face": "(2 0 -1)", "terminations": ["half a plane of F, with Te at 1.86 Å beneath it as cut", "half a plane of F, with Te at 0.95 Å beneath it as cut"]}, "method": {"name": "r²SCAN+rVV10 on a slab", "program": "dft"}, "notes": ["The cut leaves half of one plane on each side, and a face that ends in a whole plane can have very different values.", "The cut breaks 4.0 Te–Te (2.97 Å) and 2.0 Te–F (2.09 Å) bonds per nm², for the two new faces together.", "The slab's two sides differ, so its energy and stress are their means, and any pair of numbers is in the order of the terminations.", "The slab is bare and stoichiometric. A learned potential (PET-OMat) chose its cut and starting positions, from which r²SCAN+rVV10 relaxed it, with its middle held.", "The values leave out spin–orbit coupling."], "caution": "Some of these results are doubtful; see the notes after them.", "values": {"mean_surface_energy_J_per_m2": null, "work_function_eV": null}, "structure": {"cell": {"a": 10.976, "b": 3.994, "c": 4.589, "beta": 103.56}, "sites": [["Au", "2a", 0, 0, 0], ["Te", "2a", 0.3876, 0, 0.6532], ["Te", "2a", 0.6019, 0, 0.3617], ["F", "2a", 0.2529, 0, 0.9083]], "relaxed_in": "r²SCAN+rVV10", "starting_structure": "a calculated one from the Open Quantum Materials Database", "slab": {"atoms": 32, "thickness_A": 15.6, "surface_cell": {"a": 6.58, "b": 7.99, "gamma": 107.7}}}, "ground_state": {"method": "r²SCAN+rVV10", "program": "dft", "energy_above_hull_meV_per_atom": 85, "magnetic_order": "none"}, "notes_on_the_results": {"notes": ["More than 3.5 Å below the face, neighbouring atoms move 1.0 Å against each other as the slab relaxes, so it may no longer be a piece of this crystal. So its figures are unreliable, and none is given as a value.", "The remaining notes are on the crystal's structure and ground state.", "The ground state's bands, in r²SCAN+rVV10, touch or overlap only slightly, and that functional can close a real gap."], "on_the_method": {"known_error": "None applies, since it gives no value."}}, "run_times": {"this_property": ["The learned potential PET-OMat, first guess at the structure, which DFT may not use (4 atoms): 9 s on 4 vCPUs (AMD EPYC).", "The learned potential PET-OMat, screening and relaxations of candidate slabs, 3 runs (at most 112 atoms): from 40 s (1 face) to 2.9 min (13 faces) on 16 vCPUs (AMD EPYC), summing to 4.7 min.", "r²SCAN+rVV10 relaxation in a fixed cell, 4 runs (cell with vacuum): from 40 s (12 atoms, 80 k-points, 6 steps) to 5.0 min (32 atoms, 30 k-points, 11 steps) on 16 vCPUs, summing to 8.1 min.", "r²SCAN+rVV10 single point, 8 runs: from 29 s (12 atoms, 168 k-points, cell with vacuum) to 2.0 min (32 atoms, 63 k-points, cell with vacuum) on 16 vCPUs (Intel Xeon), summing to 7.8 min.", "Together these used 5.5 vCPU-hours.", "These runs were for 4 cuts of its faces together."]}}